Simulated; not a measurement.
{"step": "HCN* → CH* + N*", "face": "RuAl(110)", "about": "Part of a network of reactions for the thermal atomic layer deposition of RuAl on itself. The slab was cut from the crystal at rev-vdW-DF2's lattice (a = 2.993 Å), and is 6.3 Å thick, with its lowest 50% of atoms held and Al and Ru outermost. In rev-vdW-DF2 its surface energy is 42% above that of the lowest face that was tried, (100), at chemical potentials midway between those of the film's equilibria with its two neighbouring solids. In rev-vdW-DF2's tests of this slab with Cl, CO and an adatom, a finer k-mesh than the energies' moved an energy of adsorption by up to 0.007 eV (0.4%), a wider cell (where the site was the same) by 0.01 eV (0.6%), and more held layers by 0.05 eV (2.7%), where the percentages are of those energies' mean size. The clean slab has no moment in rev-vdW-DF2, but r²SCAN+rVV10 has a magnetic state that is 1 meV an atom lower, which isn't used.", "method": "Plane-wave PAW DFT in our DFT code. rev-vdW-DF2 made the structures and vibrations, from starts that learned potentials proposed, and r²SCAN+rVV10, optB88-vdW and RPBE are single points on those structures. optB88-vdW is close kin to rev-vdW-DF2, so their agreement shows little, and RPBE has no dispersion, so it binds large fragments too weakly. A star marks what is adsorbed. Each fragment is alone in its cell on a clean face, where a film that grows is crowded and rough. Energies are electronic, with no zero-point energy unless they say so. The slab is Al32Ru32, with its lowest 32 atoms held, in a cell of 1.01 nm² by 22.5 Å, with a dipole correction. Its k-mesh is 2×2 shifted for structures and 3×3 for energies, which are extrapolated from a Gaussian smearing of 0.2 eV. Each energy had a search for lower electronic states. rev-vdW-DF2's also tested for a magnet, and the other methods have spin only where it found one. Wavenumbers are with the slab held still, so by the reduced mass the stretch of a bond to one of its atoms is too low, by up to about half where that atom is much the lighter. Reactants and products are each at their lowest found, and apart, from runs that aren't among those timed here. Free molecules and solids were relaxed in rev-vdW-DF2 too, in cells and meshes of their own, and each method has one cutoff for them and the slab. Atoms count as bonded within 1.22 times the sum of their covalent radii plus 0.1 Å, and hollows of different stacking aren't told apart.", "search": "The learned potential PET-MAD began 18 scans and 40 guesses with the bonds half made, and refined the lowest, which it also tried at 24 other places. Another learned potential climbed from 32 copies of the lowest tops. DFT tried 3 of the lowest paths, and a lower one may exist. Moves between sites and conformers are taken to be faster than the step. One calculator jumped between all these structures, which is the likely cause of any warning on its trajectory's energy.", "known_errors": ["Against 15 barriers of small molecules on Ru, Rh, Ir and NiAl, derived from measurements (three are those of functionals that match molecular beams, one of them RPBE), the mean absolute error was 0.41 eV (46% of the mean size) in rev-vdW-DF2, 0.50 (55%) in r²SCAN+rVV10, 0.35 (39%) in optB88-vdW and 0.16 (18%) in RPBE. On average rev-vdW-DF2 put the 7 from the gas 0.56 eV (77%) too low, the 5 splittings on the surface 0.29 eV (31%) too low and the 3 recombinations 0.28 eV (22%) too high. In rev-vdW-DF2, 29 differences between them of over 0.2 eV (0.87 on average) were 58% off, and 86% had the right sign. So rev-vdW-DF2 missed our pass mark (0.2 eV and 25%, with differences under 50% off and 85% right in sign). RPBE met it. Trends between faces are barely tested. No measured case had a halogen, a precursor or a large ligand, or was on Mo or a silicide.", "A random 162 steps were searched again on PET-MAD alone, about three times as hard and from another seed. In rev-vdW-DF2 its top was over 0.1 eV lower (about 14% of a typical barrier) in 24, and that much higher in 11. Only 10 of the lower ones were converged saddles that lead to the products, and those were at most 0.5 eV lower.", "As a test of the program alone, VASP made r²SCAN+rVV10 single points on the same structures for 1099 steps of smaller fragments without spin. Its barriers differed from our DFT code's by a mean 0.004 eV (0.6% of their mean size), and by at most 0.03."], "outcome": "The top is a saddle that was converged on DFT's forces, with a negative curvature along its mode. DFT relaxations from its two sides gave the structures before and after it. Those could stop at 0.05 eV/Å, so either may be a shelf and no true minimum.", "top_above_the_reactants_eV": {"rev-vdW-DF2": 1.43, "r²SCAN+rVV10": 1.48, "optB88-vdW": 1.39, "RPBE": 1.46, "range": "0.09 eV, 6% of their mean size (0.09 eV without RPBE)"}, "top_above_the_free_molecule_eV": {"rev-vdW-DF2": -0.85, "r²SCAN+rVV10": -1.1, "optB88-vdW": -0.76, "RPBE": -0.02, "range": "1.08 eV, 158% of their mean size (0.34 eV without RPBE)", "signs": "too near zero to tell"}, "reaction_energy_eV": {"rev-vdW-DF2": -0.37, "r²SCAN+rVV10": -0.48, "optB88-vdW": -0.34, "RPBE": -0.38, "range": "0.14 eV, 36% of their mean size (0.14 eV without RPBE)", "signs": "agree"}, "rates": {"about": "By transition-state theory, at kT/h over the highest in free energy of the top and the two sides, with no tunnelling, diffusion or count of equivalent paths. Where two fragments meet, a constant is per site, and is to be multiplied by both coverages. The adsorbate's atoms vibrate harmonically on a rigid slab, with imaginary modes and those under 50 cm⁻¹ raised to that, which understates the entropy of what is loosely bound.", "°C": [200, 300, 400], "forward": {"rev-vdW-DF2_zero_point_change_to_the_top_eV": -0.07, "rev-vdW-DF2_prefactor_over_the_top_at_300_°C_per_s": "8.7e+12", "log10_rate_constant_per_s": {"rev-vdW-DF2": [-1.6, 1.0, 2.8], "r²SCAN+rVV10": [-2.1, 0.5, 2.4], "optB88-vdW": [-1.2, 1.3, 3.1], "RPBE": [-1.9, 0.8, 2.6], "range": [0.9, 0.8, 0.7], "range_without_RPBE": [0.9, 0.8, 0.7]}}, "backward": {"rev-vdW-DF2_zero_point_change_to_the_top_eV": -0.01, "rev-vdW-DF2_prefactor_over_the_top_at_300_°C_per_s": "4.7e+12", "log10_rate_constant_per_s": {"rev-vdW-DF2": [-6.4, -3.1, -0.7], "r²SCAN+rVV10": [-8.2, -4.5, -1.9], "optB88-vdW": [-5.7, -2.5, -0.2], "RPBE": [-6.8, -3.4, -1.0], "range": [2.5, 2.0, 1.7], "range_without_RPBE": [2.5, 2.0, 1.7]}}, "from_the_gas": {"about": "Of an ideal gas that is trapped at every collision, and then either leaves or takes this step, on 15 sites a nm².", "collisions_per_site_and_s_at_10_Pa": [16000.0, 14000.0, 13000.0], "log10_chance_per_collision": {"rev-vdW-DF2": [0.0, 0.0, 0.0], "r²SCAN+rVV10": [0.0, 0.0, 0.0], "optB88-vdW": [0.0, 0.0, 0.0], "RPBE": [-3.8, -3.8, -3.8], "range": [3.8, 3.8, 3.8], "range_without_RPBE": [0.0, 0.0, 0.0]}}}, "in_rev-vdW-DF2": {"apart": {"HCN*": "C to 1 Al and 2 Ru; N to 1 Al and 2 Ru", "CH*": "C to 2 Al and 2 Ru", "N*": "N to 1 Al and 2 Ru"}, "along_the_path": {"before": {"eV_against_the_top_on_the_structures_mesh": -0.75, "parting_C1–N3_Å": 1.36, "bonded": "C to 1 Al and 2 Ru; N to 2 Al and 1 Ru"}, "top": {"eV_against_the_top_on_the_structures_mesh": 0.0, "parting_C1–N3_Å": 1.89, "bonded": "C to 1 Al and 2 Ru; N to 2 Al and 2 Ru"}, "after": {"eV_against_the_top_on_the_structures_mesh": -1.14, "parting_C1–N3_Å": 3.02, "bonded": "C to 1 Al and 2 Ru; N to 2 Al and 3 Ru"}}, "at_the_top": {"bonds_to_the_slab_Å": {"C1–Ru(s)": [1.98, 2.0], "C1–Al(s)": [2.18], "N3–Al(s)": [1.91, 1.94], "N3–Ru(s)": [2.19, 2.39]}, "own_bonds_Å": {"C1–H2": 1.1}, "bader_charge_e": -1.87, "bader_charges_e": {"C1": -0.5, "H2": 0.1, "N3": -1.46}, "work_function_eV": {"clean": 4.91, "with_it": 4.84}, "d_band_centre_of_the_bonded_atoms_when_clean_eV": -0.83, "largest_move_of_a_slab_atom_Å": 0.3, "wavenumbers_cm-1": "452i 265 351 460 526 568 707 869 3006", "structure_Å": "C1 0.00 0.00 1.27; H2 0.05 -0.01 2.37; N3 -0.41 1.83 0.97; Al(s) -1.60 0.72 -0.02; Ru(s) -0.47 -1.55 0.10; Ru(s) 1.27 0.82 -0.01; Al(s) 0.51 3.32 0.14; Ru(s) -2.10 3.19 -0.01"}}, "notes": ["No barrier was sought between the gas and its adsorbed state."], "run_times": ["a search for a fragment's poses with the learned potential PET-MAD (67 atoms): 150 s on 16 vCPUs (Intel Xeon).", "a search for a step's saddles with the learned potential PET-MAD (67 atoms): 831 s on 16 vCPUs (Intel Xeon).", "rev-vdW-DF2 search for a saddle and its ends in our DFT code, with the learned potential PET-MAD choosing the steps (67 atoms): 530 s on 16 vCPUs (AMD EPYC).", "rev-vdW-DF2 relaxation of a slab in our DFT code (64 atoms): 22 s on 16 vCPUs (AMD EPYC).", "rev-vdW-DF2 single point on a slab in our DFT code, with a search for lower electronic states, 3 runs (64 to 67 atoms): 40 to 566 s each on 16 vCPUs (AMD EPYC, Intel Xeon).", "r²SCAN+rVV10 single point on a slab in our DFT code, with a search for lower electronic states, 2 runs (64 to 67 atoms): 60 to 215 s each on 16 vCPUs (AMD EPYC, Intel Xeon).", "optB88-vdW single point on a slab in our DFT code, with a search for lower electronic states, 2 runs (64 to 67 atoms): 39 to 61 s each on 16 vCPUs (AMD EPYC, Intel Xeon).", "RPBE single point on a slab in our DFT code, with a search for lower electronic states, 2 runs (64 to 67 atoms): 22 to 98 s each on 16 vCPUs (Intel Xeon).", "searches for saddles and their ends with a learned potential, and not DFT (67 atoms): 6 s on one shared H100.", "rev-vdW-DF2 force constants of an adsorbate by finite differences in our DFT code (67 atoms): 253 s on 16 vCPUs (AMD EPYC)."]}